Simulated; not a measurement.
{"formula": "Ca2Ge", "space_group": "Pnma", "property": "Seebeck coefficient against doping and temperature", "of": {"carriers": "electrons"}, "method": {"name": "Boltzmann equation at a constant relaxation time, on HSE06's bands with spin–orbit coupling, as our own script fitted them to its levels and r²SCAN's", "program": "The DFT code and BoltzTraP2 26.3.1", "known_error": "In our tests on 16 doped crystals with gaps under 1 eV in r²SCAN, it missed 66 measured coefficients by 20 μV/K in the median, and nine in ten by under 70. Our checks add no k-points between the lines that a note describes, so a value can occasionally be off by several times what they show, above all where many bands cross near an edge, as in a supercell."}, "notes": ["Each mass is that of one parabolic band with as many electrons and the same conductivity or Seebeck coefficient. Those are of the electrons alone, and count the undoped crystal's own among them.", "The values without an axis are for grains of all orientations side by side.", "While one sign of carrier conducts, the coefficient depends on how the relaxation time changes with energy, and not on its length. The second set of values has scattering in proportion to the density of states, which in doped crystals missed measurements by more, nearly always falling short, and sometimes had the wrong sign.", "Doping only moves the Fermi level in the static crystal's bands, which is crude at 10²¹ per cm³. Phonon drag and polarons are left out, and whether the crystal can be so doped or so heated isn't calculated."], "caution": "Some of these results are doubtful; see the notes after them.", "structure": {"cell": {"a": 7.654, "b": 4.832, "c": 9.015}, "sites": [["Ca", "4c", 0.0188, 0.25, 0.1768], ["Ca", "4c", 0.1531, 0.25, 0.5757], ["Ge", "4c", 0.2536, 0.25, 0.8966]], "relaxed_in": "r²SCAN", "starting_structure": "a calculated one from the Materials Project"}, "values": {"net_doping_per_cm3": [1e+18, 1e+19, 1e+20, 1e+21], "seebeck_coefficient_microvolt_per_K": {"300 K": [-367, -183, -89, -38], "600 K": [-502, -312, -170, -79], "900 K": [-405, -406, -237, -113]}, "seebeck_coefficient_with_scattering_by_density_of_states_microvolt_per_K": {"300 K": [-314, -130, 2, 2], "600 K": [-402, -208, -46, -4], "900 K": [-353, -275, -100, -12]}, "seebeck_coefficient_by_axis_microvolt_per_K": {"a": {"300 K": [-371, -188, -100, -49], "600 K": [-516, -330, -187, -97], "900 K": [-86, -419, -260, -129]}, "b": {"300 K": [-364, -178, -73, -39], "600 K": [-484, -293, -149, -75], "900 K": [-522, -386, -217, -105]}, "c": {"300 K": [-379, -199, -127, -30], "600 K": [-551, -362, -207, -71], "900 K": [-514, -446, -264, -112]}}, "conductivity_over_relaxation_time_1e18_per_ohm_m_s": {"300 K": [0.099, 0.96, 8.0, 49], "600 K": [0.084, 0.82, 7.1, 46], "900 K": [0.1, 0.67, 6.1, 42]}, "conductivity_over_relaxation_time_by_axis_1e18_per_ohm_m_s": {"a": {"300 K": [0.045, 0.45, 4.1, 30], "600 K": [0.042, 0.41, 3.8, 30], "900 K": [0.081, 0.37, 3.5, 29]}, "b": {"300 K": [0.21, 2.0, 15, 70], "600 K": [0.16, 1.6, 12, 67], "900 K": [0.16, 1.2, 10, 61]}, "c": {"300 K": [0.042, 0.42, 5.1, 46], "600 K": [0.046, 0.47, 5.1, 41], "900 K": [0.066, 0.47, 4.6, 37]}}, "undoped_seebeck_coefficient_microvolt_per_K": {"600 K": -133, "900 K": -136}, "undoped_seebeck_coefficient_with_scattering_by_density_of_states_microvolt_per_K": {"600 K": -341, "900 K": -201}, "undoped_seebeck_coefficient_by_axis_microvolt_per_K": {"a": {"600 K": 462, "900 K": 279}, "b": {"600 K": -660, "900 K": -481}, "c": {"600 K": -365, "900 K": -329}}, "undoped_conductivity_over_relaxation_time_1e18_per_ohm_m_s": {"600 K": 0.0035, "900 K": 0.073}, "undoped_conductivity_over_relaxation_time_by_axis_1e18_per_ohm_m_s": {"a": {"600 K": 0.0046, "900 K": 0.091}, "b": {"600 K": 0.0045, "900 K": 0.086}, "c": {"600 K": 0.0016, "900 K": 0.041}}, "undoped_carriers_of_each_sign_per_cm3": {"600 K": 2.5e+16, "900 K": 6.5e+17}, "fermi_level_above_the_conduction_band_bottom_eV": {"300 K": [-0.04, 0.03, 0.16, 0.38], "600 K": [-0.16, -0.03, 0.13, 0.36], "900 K": [-0.29, -0.13, 0.07, 0.33]}, "conductivity_mass_in_electron_masses": {"300 K": [0.29, 0.29, 0.35, 0.58], "600 K": [0.33, 0.34, 0.39, 0.61], "900 K": [0.42, 0.42, 0.46, 0.66]}, "seebeck_mass_in_electron_masses": {"300 K": [0.37, 0.38, 0.68, 1.3], "600 K": [0.54, 0.56, 0.79, 1.4], "900 K": [0.79, 0.81, 0.95, 1.4]}, "highest_power_factor_over_relaxation_time_1e10_W_per_m_K2_s": {"300 K": 9.2, "600 K": 29, "900 K": 54}, "doping_at_that_power_factor_per_cm3": {"300 K": 4e+20, "600 K": 6e+20, "900 K": 8e+20}, "seebeck_coefficient_at_that_power_factor_microvolt_per_K": {"300 K": -63, "600 K": -99, "900 K": -122}, "with_a_coefficient_of_at_least_100_microvolt_per_K": {"highest_power_factor_over_relaxation_time_1e10_W_per_m_K2_s": {"300 K": 4.4, "600 K": 29}, "doping_at_that_power_factor_per_cm3": {"300 K": 5e+19, "600 K": 5e+20}, "seebeck_coefficient_at_that_power_factor_microvolt_per_K": {"300 K": -100, "600 K": -100}}, "gap_of_these_bands_eV": 0.74}, "ground_state": {"method": "r²SCAN", "program": "dft", "energy_above_hull_meV_per_atom": 0, "magnetic_order": "none"}, "notes_on_the_results": {"notes": ["The bands are r²SCAN's, corrected by a fit to HSE06's own levels at 50 k-points. Near the edges the fit misses a point that is left out of it by about 8 meV, on average.", "The bands have a gap of 0.74 eV, against a gap of 0.60 eV in r²SCAN with spin–orbit coupling. HSE06 was made self-consistent on a thin k-mesh, which can widen a narrow gap by about 0.05 eV.", "Within 0.3 eV of their bottom, the conduction bands have minima at Γ (one valley), at the zone-boundary point k = (0, 0.5, 0.5) (one valley, shared by 2 bands, 0.15 eV higher) and at a point near k = (0, 0.38, 0) (2 valleys, 0.21 eV higher). Here k is in the reciprocal axes of the conventional cell. Valleys with a barrier of under 15 meV between them count as one. Where two bands cross, the interpolation can make the crossing look like a valley.", "The sums count the calculated bands' states within 1.2 eV of the band edges, with BoltzTraP2's limit on the Fermi function's argument (fd._FD_XMAX) set to 60. For the second set, our script finds the mean squared velocity at each energy in bins of 0.005 meV, on up to eight randomly shifted k-meshes.", "BoltzTraP2 interpolated the bands from 793 k-points that symmetry leaves distinct, and misses further points near the edges by about 1 meV. The crystal's lattice planes lie up to 9.0 Å apart, so each k-point near a band edge was put on a line of 12 across the zone, at right angles to those planes. As a check, the sums were repeated with lines of half as many, and with a Fourier series that is smoother from one line to the next, each time with other random shifts. That changes the given tables of Seebeck coefficients and conductivities by 4% or less, with a coefficient's size taken as at least 86 μV/K and at most 500.", "The undoped crystal's own electrons and holes change the coefficient by 10 μV/K or more up to 10¹⁸ per cm³ at 900 K, and the second set's often at heavier doping and lower temperature too. Those values hang on the gap, and on giving electrons and holes the same relaxation time.", "The undoped values hang on the gap, and the coefficient above all on the assumption that electrons and holes have the same relaxation time. At 600 K they hold only for a perfect crystal, since a real one's defects can outnumber so few carriers. At 300 K so few carriers cross the gap that they aren't given.", "The highest power factor is sought among the dopings of 10¹⁷ to 10²¹ per cm³ that give the coefficient the carriers' own sign, and leave the Fermi level within 0.5 eV of the gap. At 300 and 600 K its coefficient is under 100 μV/K in size, so the carriers' own conduction of heat would leave a poor thermoelectric.", "The remaining notes are on the crystal's structure and ground state.", "At its size, the gap in r²SCAN is typically 20 to 40% too narrow, by our tests, and can be under half the real one."]}, "run_times": {"this_property": ["r²SCAN+SOC single point with band energies, 8 runs (12 atoms, 60 k-points): from 14 s (bands at 4 k-points) to 49 s (bands at 91 k-points) on 16 vCPUs (AMD EPYC), summing to 3.6 min.", "Gaussian-process model of a hybrid's correction to the bands, 4 runs: 1 to 2 s each on 4 vCPUs, summing to 6 s.", "HSE06+SOC single point with band energies, 4 runs (12 atoms, 18 k-points, light settings): from 70 s (bands at 12 k-points) to 81 s (bands at 9 k-points) on 32 vCPUs (AMD EPYC), summing to 5.1 min.", "r²SCAN+SOC single point with band energies, 6 runs (12 atoms, 60 k-points): from 49 s to 2.3 min (both of those: bands at 90 k-points) on 16 vCPUs (Intel Xeon), summing to 8.2 min.", "BoltzTraP2, band interpolation and Boltzmann transport, 3 runs (12 atoms, 14 bands): from 21 s to 34 s (both of those: 793 irreducible k-points) on 4 vCPUs (AMD EPYC), summing to 83 s.", "BoltzTraP2, band interpolation and search for valleys (12 atoms, 14 bands, 260 irreducible k-points): 9 s on 4 vCPUs (AMD EPYC).", "Together these used 6.0 vCPU-hours."]}}